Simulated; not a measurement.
{"formula": "Ag2HgAuI6", "space_group": "P1", "property": "relaxed structure and formation energy", "method": {"name": "r²SCAN+rVV10", "program": "our DFT code"}, "notes": ["The values with spin–orbit coupling rest on a further run, with no atom moved and the spins started along c. All the others leave it out. In our tests on six compounds, our DFT code and VASP differed by 0.01 eV per atom on average in the coupling's effect on the formation energy.", "The hull is built from a list of measured and predicted phases of these elements, in the same method. Most of those were relaxed by a learned potential and then loosely by DFT, which in a few left the potential's cell as it was.", "In our tests the cohesive energies of 22 transition metals missed by 0.4 eV per atom on average, and a compound carries its elements' errors in proportion.", "A label such as Ag1 counts that element's sites, in the structure's order.", "Our list of phases has no other structure of this formula, so none was compared.", "Its gap is called direct or indirect in the zone of the magnetic cell, which is twice as large as the crystal's primitive cell and folds its bands.", "r²SCAN+rVV10 can choose the wrong magnetic order, or give one to a crystal that really has none."], "caution": "Some of these results are doubtful; see the notes after them.", "values": {"formation_energy_eV_per_atom": -0.17, "energy_above_hull_meV_per_atom": 58, "cohesive_energy_eV_per_atom": 2.13, "band_gap_eV": 0.28, "gap_is_direct": false, "least_direct_gap_eV": 0.38, "density_g_per_cm3": 6.55, "volume_Å3_per_atom": 34.84, "magnetic_order": "antiferromagnetic", "kind_of_order_is_decided_in_this_method": true, "net_moment_μB_per_formula_unit": 0.0, "formation_energy_with_spin_orbit_eV_per_atom": -0.157, "band_gap_with_spin_orbit_eV": 0.25, "dimensions_of_bonding": 3, "is_polar": true, "nearest_neighbours_Å": {"Au–I": 2.68, "Hg–I": 2.68, "Ag–I": 2.77}, "neighbours": {"Ag1": "4 I at 2.77 to 2.95 Å [AgI₄, with angles of 94 to 130°]", "Ag2": "5 I at 2.83 to 3.16 Å [AgI₅ square pyramid]", "Hg": "5 I (3 at 2.68 to 2.94 and 2 at 3.37 to 3.52 Å) [1 more I at 4.00 Å]", "Au": "6 I (4 at 2.68 to 2.88 and 2 at 3.38 to 3.46 Å)", "I1 and I2": "1 Au at 2.83 to 2.88 Å, 2 Ag at 2.79 to 2.89 Å and 1 Hg at 3.37 to 3.52 Å", "I3": "1 Au at 2.71 Å, 1 Hg at 2.94 Å and 1 Ag at 3.16 Å", "I4": "1 Hg at 2.73 Å, 2 Ag at 2.95 and 3.04 Å and 1 Au at 3.46 Å", "I5": "1 Hg at 2.68 Å, 1 Ag at 2.83 Å (Hg–I–Ag 98°) and 1 Au at 3.38 Å", "I6": "1 Au at 2.68 Å and 1 Ag at 2.77 Å (Au–I–Ag 112°)"}, "shortest_distances_of_other_pairs_Å": {"Ag–Au": 3.9, "Ag–Hg": 3.97}, "lowest_mixture_of_other_formulas": [{"formula": "AgAuI4", "space_group": "C2/c", "share_of_atoms": 0.4, "formation_energy_eV_per_atom": -0.141, "structure_is_from": "Alexandria"}, {"formula": "HgI2", "space_group": "Cmc2_1", "share_of_atoms": 0.3, "formation_energy_eV_per_atom": -0.332, "structure_is_from": "the Materials Project"}, {"formula": "AgI", "space_group": "P6_3mc", "share_of_atoms": 0.267, "formation_energy_eV_per_atom": -0.269, "structure_is_from": "the Materials Project"}, {"formula": "Au", "share_of_atoms": 0.033}], "energy_above_that_mixture_meV_per_atom": 58}, "structure": {"cell": {"a": 7.484, "b": 7.454, "c": 7.285, "alpha": 72.34, "beta": 66.71, "gamma": 72.79}, "sites": [["Ag", "1a", 0, 0, 0], ["Ag", "1a", 0.4112, 0.428, 0.6978], ["Hg", "1a", 0.5841, 0.8249, 0.8611], ["Au", "1a", 0.1457, 0.3732, 0.2875], ["I", "1a", 0.0394, 0.6198, -0.0509], ["I", "1a", 0.2725, 0.1425, 0.6274], ["I", "1a", 0.3634, 0.617, 0.2637], ["I", "1a", 0.5873, 0.1246, 0.0003], ["I", "1a", 0.7222, 0.6305, 0.5608], ["I", "1a", 0.9191, 0.1257, 0.3515]], "relaxed_in": "r²SCAN+rVV10", "before_relaxation": {"source": "a calculated one from the Alexandria database", "space_group": "P1", "cell": {"a": 7.52, "b": 7.57, "c": 7.772, "alpha": 77.13, "beta": 67.52, "gamma": 73.77}, "sites": [["Ag", "1a", 0, 0, 0], ["Ag", "1a", 0.4236, 0.3463, 0.7654], ["Hg", "1a", 0.6533, 0.6797, 0.981], ["Au", "1a", 0.1693, 0.3272, 0.3299], ["I", "1a", 0.0633, 0.5875, 0.0216], ["I", "1a", 0.27, 0.1084, 0.6551], ["I", "1a", 0.3866, 0.5556, 0.3372], ["I", "1a", 0.596, 0.061, 0.0245], ["I", "1a", 0.7051, 0.5693, 0.6479], ["I", "1a", 0.9495, 0.0941, 0.3472]]}}, "notes_on_the_results": {"notes": ["DFT reaches this structure both by itself and after a learned potential has taken the relaxation's first steps. No distortion of lower symmetry was looked for, except any that an order of spins or orbitals brings, so the crystal may be unstable against one.", "The crystal's relaxation moved far from the starting structure.", "Through its 4 I, Ag1 shares an edge with 1 Hg, and corners with 3 Ag (Ag–I–Ag 107 to 130°), 1 Hg and 4 Au. Through its 5 I, Ag2 shares edges with 1 Hg and 2 Au, and corners with 3 Ag (Ag–I–Ag 107 to 130°), 3 Hg and 1 Au. Through its 5 I, Hg shares edges with 2 Ag, and corners with 4 Ag and 5 Au. Through its 6 I, Au shares edges with 2 Ag, and corners with 5 Ag and 5 Hg.", "The formation energy is relative to fcc Ag, solid Hg, fcc Au and solid I₂.", "Spin–orbit coupling changes the gap by at most a third, and on average narrows the direct gaps by under a third of the least one, so the bands are taken not to be inverted by it. Its band edges weren't searched for again with spin–orbit coupling, so its gap with that may be too wide.", "In r²SCAN+rVV10, a gap as narrow as this crystal's is often half the real one, or less."], "on_the_method": {"known_error": "On compounds with a large volume per atom in our tests, it missed measured formation enthalpies by 0.06 eV per atom and volumes by 1.7% on average. Its competing phases and elements may have used any of our builds. Put on one zero, their energies agreed within 0.13 meV per atom in nine of ten, but about one magnetic run in fifty ended in another state."}}, "run_times": {"relaxation_and_ground_state": ["The learned potential PET-MAD, first guess at the structure, which DFT may not use (10 atoms): 16 s on 4 vCPUs (AMD EPYC).", "Our DFT code, r²SCAN+rVV10 single point, 26 runs: from 9 s (10 atoms, 60 k-points, light settings) to 3.5 min (20 atoms, 147 k-points, spin-polarised) on 16 vCPUs (Intel Xeon), summing to 21 min.", "Our DFT code, r²SCAN+rVV10 relaxation, 5 runs (10 atoms, spin-polarised): from 20 s (48 k-points, 2 steps) to 4.0 min (48 k-points, 11 steps) on 16 vCPUs (Intel Xeon), summing to 8.3 min.", "Our DFT code, r²SCAN+rVV10 single point with band energies, 4 runs (20 atoms, spin-polarised): from 59 s (18 k-points, bands at 15 k-points) to 5.8 min (147 k-points, bands at 112 k-points) on 16 vCPUs (Intel Xeon), summing to 16 min.", "Our DFT code, r²SCAN+rVV10+SOC single point with band energies (20 atoms, 18 k-points, bands at 15 k-points): 2.9 min on 16 vCPUs (Intel Xeon).", "Together these used 13 vCPU-hours."]}}